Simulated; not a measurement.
{"formula": "Fe2B2O5", "space_group": "P-1", "property": "relaxed structure and ground state", "method": {"name": "optB86b-vdW", "program": "VASP 6.6.1", "in_general": "The crystal is relaxed with density functional theory in VASP, a plane-wave PAW code, using optB86b-vdW, a nonlocal van der Waals functional, with spin. DFT starts from a learned potential's guess (PET-MAD or PET-OMat) where that lies near the starting structure, and from the starting structure too where the guess goes far. A few collinear magnetic orders are tried wherever a moment survives, and the relaxation keeps the starting symmetry unless such an order lowers it. All this is at 0 K, for perfectly ordered crystals, without zero-point energy, spin–orbit coupling or a Hubbard U. VASP gives the energies, forces and stresses, and our own optimiser moves the atoms and the cell, with the stress corrected for the finite cutoff.", "caveats": ["This functional's exchange is a GGA's, which makes a magnetic insulator's gap far too narrow, or closes it. In our test rev-vdW-DF2 gave NiCl₂ 1.0 eV, where HSE06 gave 4.2."]}, "notes": ["This functional's exchange is a GGA's, which makes a magnetic insulator's gap far too narrow, or closes it. In our test rev-vdW-DF2 gave NiCl₂ 1.0 eV, where HSE06 gave 4.2."], "values": {"volume_Å3_per_atom": 9.62, "density_g_per_cm3": 4.09, "band_gap_eV": 0.22, "least_direct_gap_eV": 0.39, "magnetic_order": "antiferromagnetic", "net_spin_moment_μB_per_formula_unit": 0.0, "largest_atomic_spin_moment_μB": 3.36}, "structure": {"cell": {"a": 3.097, "b": 6.485, "c": 8.864, "alpha": 102.61, "beta": 88.03, "gamma": 94.68}, "sites": [["Fe", "2i", 0.2014, 0.3681, 0.1157], ["Fe", "2i", 0.2184, 0.7848, 0.6755], ["B", "2i", 0.3228, 0.3075, 0.6317], ["B", "2i", 0.3475, 0.8679, 0.1662], ["O", "2i", 0.2604, 0.0719, 0.1632], ["O", "2i", 0.246, 0.2719, 0.4792], ["O", "2i", 0.2915, 0.5014, 0.7326], ["O", "2i", 0.2656, 0.6906, 0.0532], ["O", "2i", 0.4522, 0.14, 0.6939]], "relaxed_in": "optB86b-vdW", "starting_structure": "a calculated one from the Materials Project", "before_relaxation": {"space_group": "P-1", "cell": {"a": 3.212, "b": 6.18, "c": 9.302, "alpha": 104.31, "beta": 90.26, "gamma": 91.57}, "sites": [["Fe", "2i", 0.241, 0.363, 0.1009], ["Fe", "2i", 0.2489, 0.7955, 0.6412], ["B", "2i", 0.3022, 0.3229, 0.6447], ["B", "2i", 0.3427, 0.8731, 0.1682], ["O", "2i", 0.2337, 0.0867, 0.178], ["O", "2i", 0.2376, 0.2768, 0.4969], ["O", "2i", 0.2536, 0.527, 0.7396], ["O", "2i", 0.2562, 0.6892, 0.0566], ["O", "2i", 0.4327, 0.1441, 0.703]]}}, "notes_on_the_results": {"notes": ["Relaxed Fe₂B₂O₅: space group P-1, 18 atoms in the primitive cell, 9.62 Å³ per atom, 4.09 g/cm³", "Neighbours: Fe1 and Fe2 have 6 O at 1.98 to 2.33 Å and 1 Fe at 2.55 Å [FeO₆ octahedron, uneven bonds, angles 61 to 106°]. B1 and B2 have 3 O at 1.35 to 1.42 Å. O1, O3 and O4 have 1 B at 1.36 to 1.38 Å and 3 Fe at 2.04 to 2.27 Å. O2 has 1 B at 1.35 Å and 2 Fe at 1.98 and 2.12 Å. O5 has 2 B at 1.41 and 1.42 Å (133° apart) and 1 Fe at 2.33 Å.", "Elemental Fe couldn't be calculated in optB86b-vdW, so there is no formation energy.", "Magnetism: antiferromagnetic, with no net moment. Spins are parallel out to 3.36 Å, and opposed in all of the Fe2–Fe2 pairs at 4.43 Å and in all at 4.69 Å. The spins form alternating (011) layers, 4.6 Å apart. The moments within atomic spheres, whose radii are about 0.4 of each atom's shortest bond and so grow with it, are Fe1 ±3.36, Fe2 ±3.32, O1 ±0.11, O2 ±0.08, O3 ±0.12, O4 ±0.09 μB.", "This is the lowest state found from 35 collinear starts. On the structure relaxed from parallel spins, rougher runs with fewer k-points give the states these energies in meV per Fe, by the share of pairs that are opposed: this order (none of Fe1–Fe2 at 2.55 Å, none of Fe1–Fe1 at 3.28 Å, all of Fe2–Fe2 at 4.43 Å, all of Fe1–Fe2 at 4.81 Å and none at 4.82 Å), −11.4; none of Fe1–Fe2 at 2.55 Å, all of Fe1–Fe1 at 3.28 Å, all of Fe2–Fe2 at 4.43 Å, none of Fe1–Fe2 at 4.81 Å and none at 4.82 Å, −9.3; none of Fe1–Fe2 at 2.55 Å, all of Fe1–Fe1 at 3.28 Å, all of Fe2–Fe2 at 4.43 Å, all of Fe1–Fe2 at 4.81 Å and none at 4.82 Å, −7.6; parallel, 0; all of Fe1–Fe2 at 2.55 Å, none of Fe1–Fe1 at 3.28 Å, none of Fe2–Fe2 at 4.43 Å, all of Fe1–Fe2 at 4.81 Å and all at 4.82 Å, +317. With the full k-points, and relaxed only where that promised a gain, this state lies 12.4 meV per Fe below parallel spins. Relaxing this order promised next to no gain, so its structure is the one to which the parallel start relaxed. The list leaves out further states, from −7.2 up.", "Band gap (optB86b-vdW): 0.22 eV, indirect. The least direct gap is 0.39 eV. That is in the zone of the magnetic cell, which is twice as large as the crystal's primitive cell and folds its bands."]}, "run_times": {"this_calculation": ["The learned potential PET-OMat, first guess at the structure, which DFT may not use (18 atoms): 10 s on 4 vCPUs (AMD EPYC).", "VASP, optB86b-vdW single point, 46 runs: from 47 s (18 atoms, 56 k-points, light settings) to 43 min (36 atoms, 36 k-points, spin-polarised, light settings) on 32 vCPUs, summing to 6.4 h.", "The learned potential PET-OMat, finite-difference Hessian to precondition DFT's relaxation, 4 runs (18 atoms): 9 to 15 s each on 4 vCPUs (AMD EPYC), summing to 50 s.", "VASP, optB86b-vdW relaxation, 4 runs (18 atoms): from 5.0 min (80 k-points, 3 steps) to 67 min (120 k-points, spin-polarised, 13 steps) on 32 vCPUs (AMD EPYC), summing to 1.7 h.", "VASP, optB86b-vdW single point with band energies (36 atoms, 60 k-points, bands at 264 k-points, spin-polarised): 86 min on 32 vCPUs (AMD EPYC).", "Together these used 304 vCPU-hours."]}}